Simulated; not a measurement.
{"formula": "K2FeF5", "space_group": "C2/m", "property": "band gap", "method": {"name": "HSE06, without phonons or spin–orbit coupling", "program": "dft", "known_error": "In our tests on 44 magnetic insulators of 3d metals, HSE06 missed the measured gap, mostly an edge of absorption, by 0.7 eV on average, and was usually too wide."}, "notes": ["HSE06's band edges were sought on its k-mesh, at points where the ground state's bands lie at or near their edges, and where its own levels pointed to a narrower gap. So a place that symmetry doesn't fix is usually taken from those bands, and is only rough.", "Excitations within a partly filled d shell can absorb light far below this gap.", "Coordinates of k are in the reciprocal axes of the conventional cell.", "The remaining notes are on the crystal's structure and ground state.", "r²SCAN+U can choose the wrong magnetic order, or give one to a crystal that really has none."], "structure": {"cell": {"a": 13.051, "b": 5.716, "c": 7.259, "beta": 118.4}, "sites": [["K", "4i", 0.0276, 0, 0.7542], ["K", "4i", 0.3329, 0, 0.7282], ["Fe", "4i", 0.313, 0, 0.2224], ["F", "4e", 0.25, 0.25, 0], ["F", "4i", 0.1576, 0, 0.1937], ["F", "4i", 0.4438, 0, 0.1708], ["F", "8j", 0.1357, 0.2579, 0.5748]], "relaxed_in": "r²SCAN+U (U = 2.5 eV on Fe)", "starting_structure": "a measured one from the Crystallography Open Database"}, "values": {"band_gap_eV": 5.31, "gap_type": "indirect", "valence_top_at": "near k = (0, 0.62, 0)", "conduction_bottom_at": "zone-boundary point k = (0, 0, 0.5)", "least_direct_gap_eV": 5.35, "least_direct_gap_at": "near k = (1, 0.15, −0.5)", "sizes_of_the_largest_moments_within_atomic_spheres_μB": {"Fe": 4.07, "F": 0.12}}, "measured": ["Measured on K2FeF5 (Pna21): ordered moment 3 μB (for Fe, extrapolated to 0 K).", "Measured on K2FeF5 (Pna21): ordered moment 3 μB (for Fe, neutron diffraction)."], "ground_state": {"method": "r²SCAN+U", "program": "dft", "energy_above_hull_meV_per_atom": 0, "band_gap_eV": 3.98, "magnetic_order": "antiferromagnetic"}, "run_times": {"this_property": ["HSE06 single point with band energies (16 atoms, 30 k-points, bands at 9 k-points, spin-polarised): 69 s on 16 vCPUs (AMD EPYC)."]}}